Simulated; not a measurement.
{"formula": "CsPbCl3", "space_group": "Pm-3m", "property": "the band gap in LAK, TASK, mTASK or HLE17, semilocal stand-ins for a hybrid", "method": {"name": "a meta-GGA made for gaps, starting from the crystal as relaxed in r²SCAN+rVV10", "program": "VASP 6.6.1", "settings": {"functional": "mTASK"}, "run_in": "mTASK", "in_general": "Each meta-GGA is self-consistent on the ground state's structure and magnetic order, without spin–orbit coupling. In our tests against measured gaps, mean errors for s–p semiconductors and wide-gap insulators were: TASK +0.1 and −0.5 eV, mTASK +0.4 and +0.5, LAK −0.2 and −2.4, HLE17 −0.3 and −1.7, and r²SCAN −0.6 and −2.5. All were low for oxides with empty d shells, and TASK averaged −0.7 in oxides and fluorides. VASP gives the levels, and our own scripts find the band edges. Any check in GPAW calls Libxc through a wrapper of our own for LAK and HLE17, and makes some of its PAW files afresh.", "caveats": ["With Tl, Pb or Bi, mTASK's gaps lay 1.0 eV over the measured ones on average in our six tests, partly for want of spin–orbit coupling."]}, "notes": ["With Tl, Pb or Bi, mTASK's gaps lay 1.0 eV over the measured ones on average in our six tests, partly for want of spin–orbit coupling."], "values": {"band_gap_in_mTASK_in_eV": 3.73, "excess_of_the_least_direct_gap_over_the_band_gap_in_mTASK_in_eV": 0}, "structure": {"cell": {"a": 5.627}, "sites": [["Cs", "1a", 0, 0, 0], ["Pb", "1b", 0.5, 0.5, 0.5], ["Cl", "3c", 0, 0.5, 0.5]], "relaxed_in": "r²SCAN+rVV10", "starting_structure": "a calculated one from the Materials Project"}, "notes_on_the_results": {"notes": ["Band gap in mTASK, by VASP, on the structure that r²SCAN+rVV10 gave: 3.73 eV, direct, at R.", "Band gap in r²SCAN+rVV10 itself, by our DFT code in the ground state: 2.31 eV, direct, at R."]}, "run_times": {"this_calculation": ["VASP, mTASK ground state and band-edge search (5 atoms, 54 k-points): 51 s on 16 vCPUs (AMD EPYC)."]}}